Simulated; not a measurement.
{"formula": "CaYSc2S4", "space_group": "P2/m", "property": "optical response and colour of a metal", "method": {"name": "r²SCAN", "program": "dft", "known_error": "In our tests on 21 metals, its reflectance near 633 nm missed the measured one by 4 percentage points in the median, but by 19 to 28 in copper, TiN and AuAl₂, and in an earlier test by 38 in VN."}, "notes": ["The spectrum is that of independent particles, without local fields or spin–orbit coupling. The free electrons' damping isn't calculated, but taken as 0.1 eV. The transitions between bands are smeared by 0.1 eV, and their lifetimes, which would smooth peaks and dips, are left out.", "A reflectance is a flat surface's at normal incidence, and the colour is that of its mirror reflection in daylight. They and ε are means over polarisations. The film is free-standing and has that mean ε, and the sunlight is AM1.5G. The sphere is far smaller than the wavelength, and a value for a range is a mean over photon energy. The dip is the lowest clear local minimum from 390 to 750 nm, and its place is only rough.", "The lowest plasmon is taken as the first energy at which ε₁ rises through zero with an ε₂ under 2, or under 5 if that zero is sharp. The strongest peak of energy loss can lie far higher."], "structure": {"cell": {"a": 6.61, "b": 3.804, "c": 6.613, "beta": 109.26}, "sites": [["Ca", "1a", 0, 0, 0], ["Y", "1e", 0.5, 0.5, 0], ["Sc", "1f", 0, 0.5, 0.5], ["Sc", "1g", 0.5, 0, 0.5], ["S", "2m", 0.2453, 0, 0.7341], ["S", "2n", 0.2568, 0.5, 0.2669]], "relaxed_in": "r²SCAN", "starting_structure": "a calculated one from the Alexandria database"}, "values": {"unscreened_plasma_energy_of_free_electrons_eV": 4.78, "least_unscreened_plasma_energy_over_polarisations_eV": 4.59, "polarisation_of_plasmon_and_onset": "none, as they are those of the mean ε", "lowest_plasmon_eV": 2.54, "interband_onset_eV": null, "width_of_clear_window_above_plasmon_eV": 0.0, "reflectance_percent": {"450 nm": 6, "550 nm": 45, "633 nm": 67, "650 nm": 70}, "permittivity_at_633_nm": {"ε1": -3.6, "ε2": 2.0}, "dip_in_reflectance": {"wavelength_nm": 430, "reflectance_percent": 4}, "interband_ε2": {"0.5 eV": 43, "0.75 eV": 16, "1 eV": 5.6, "1.25 eV": 3.1, "1.5 eV": 2.3, "2 eV": 1.6, "3 eV": 0.76, "5 eV": 4.3}, "plasmonic_quality_−ε1/ε2_at_633_nm": 1.8, "colour_CIELAB": {"L*": 73, "a*": 7, "b*": 64, "C*": 65}, "sunlight_absorbed_by_an_opaque_piece_percent": 36, "daylight_through_a_10_nm_film_percent": 82, "width_of_hyperbolic_range_eV": 0.0, "absorption_of_a_small_sphere_in_water_um2_per_um3": {"400 to 700 nm": 44, "700 to 1350 nm": 10}, "mean_interband_ε2_from_800_to_2500_nm": 11}, "ground_state": {"method": "r²SCAN", "program": "dft", "energy_above_hull_meV_per_atom": 37, "magnetic_order": "none"}, "notes_on_the_results": {"notes": ["The free electrons' plasma energy is 4.78 eV (5.1 along b, 4.7 at 21° from a and 4.6 at 41° from c). With the transitions between bands, the lowest plasmon lies at 2.54 eV, where the mean ε₁ rises through zero and ε₂, with the free electrons' part, is 1.3.", "Up to 8 eV, the mean ε₂ of the transitions between bands has a local peak of 7.8 at 6.1 eV. It is already over 1 at 0.3 eV, the lowest energy that is looked at, so no onset is given. But it falls under 1 higher up. Counting only energies below 5 eV, it stays there longest from 2.70 eV, and that stretch ends at 3.59 eV. It is over 1 at the plasmon, so no clear window, in which it would stay under 1, opens there.", "Between 0.5 and 5 eV, a small sphere of it in water absorbs with its most prominent peak at 2.00 eV, where its cross-section for each volume is 107 μm² per μm³ and ε is −3.2 + 1.8i for the polarisation that absorbs most. The sphere's plasmon needs ε₁ near −3.5 and a small ε₂.", "From 2.47 eV to 2.64 eV, ε₁ is negative for one polarisation and positive for another. But to count as hyperbolic it has to be larger in size than ε₂ in both, and no such range is 0.05 eV wide. Within that stretch it comes nearest at 2.54 eV, where ε is −0.42 + 1.5i nearly perpendicular to the ab plane and 0.36 + 1.2i at 5° from a."]}, "run_times": {"this_property": ["r²SCAN single point with independent-particle optics (8 atoms, 384 k-points, 192-point k-mesh for the optics, 101 bands, k·p interpolation between the k-points): 86 s on 4 vCPUs (AMD EPYC)."]}}